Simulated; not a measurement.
{"formula": "AgRhF4", "space_group": "C2/c", "property": "elastic stiffness", "method": {"name": "r²SCAN, from the stresses under strains of about 1% with the atoms relaxed, at 0 K", "program": "dft", "known_error": "In our tests of r²SCAN on semiconductors and insulators without moments, the bulk modulus was typically 6% from the measured one (167 crystals), and the shear modulus 4%, mostly too high (57)."}, "notes": ["The constants are the independent ones, in Voigt's notation, with x along a and y in the plane of a and b.", "The first three moduli are a polycrystal's, as Hill's means of Reuss's and Voigt's bounds, and they give the sound speeds and the Debye temperature. The hydrostatic bulk modulus is a single crystal's, in the limit of zero pressure. The minimum conductivity is Cahill's estimate of what vibrations alone would carry in the same solid fully disordered, at high temperature, and isn't the crystal's.", "An elastically stable crystal can still have unstable vibrations.", "The remaining notes are on the crystal's structure and ground state.", "r²SCAN puts Cu's and Ag's filled d levels too high, so such a compound's gap is typically 1 to 2 eV too narrow, and can close."], "caution": "Some of these results are doubtful; see the notes after them.", "structure": {"cell": {"a": 7.346, "b": 11.156, "c": 5.335, "beta": 127.99}, "sites": [["Ag", "4e", 0, 0.1803, 0.25], ["Rh", "4e", 0, 0.5668, 0.25], ["F", "8f", 0.1803, 0.3126, 0.7269], ["F", "8f", 0.1916, 0.4417, 0.2253]], "relaxed_in": "r²SCAN", "starting_structure": "a calculated one from the Alexandria database"}, "values": {"bulk_modulus_GPa": 40.5, "shear_modulus_GPa": 13.0, "young_modulus_GPa": 35.2, "poisson_ratio": 0.36, "elastically_stable": true, "elastic_constants_GPa": {"C11": 107, "C12": 32.6, "C13": 46.7, "C22": 40.8, "C23": 28.8, "C33": 65.8, "C44": 20.2, "C55": 15.6, "C66": 8.3, "C15": -8.2, "C25": -3.0, "C35": -19.1, "C46": -5.5}, "density_g_per_cm3": 5.53, "hydrostatic_bulk_modulus_GPa": 33.2, "bulk_modulus_bounds_GPa": [33.2, 47.8], "shear_modulus_bounds_GPa": [10.1, 15.9], "universal_anisotropy_index": 3.3, "bulk_over_shear_modulus": 3.12, "young_moduli_along_x_y_z_GPa": [67.8, 24.1, 22.9], "linear_compressibilities_along_x_y_z_per_TPa": [-0.21, 16.2, 14.2], "longitudinal_sound_speed_km_per_s": 3.23, "transverse_sound_speed_km_per_s": 1.53, "mean_sound_speed_km_per_s": 1.72, "debye_temperature_K": 211, "minimum_lattice_thermal_conductivity_W_per_m_K": 0.59}, "ground_state": {"method": "r²SCAN", "program": "dft", "energy_above_hull_meV_per_atom": 48, "magnetic_order": "none"}, "notes_on_the_results": {"notes": ["The crystal is so anisotropic that its polycrystal's moduli are only a rough guide.", "The remaining notes are on the crystal's structure and ground state.", "Another structure of this formula, one built by analogy with a form of LiCoF₄, in space group P2_1/c, lies 43 meV per atom below the crystal."]}, "run_times": {"this_property": ["r²SCAN relaxation in a fixed cell for the elastic constants, 9 runs (12 atoms, 120 k-points): from 5 s (2 steps) to 20 s (6 steps) on 16 vCPUs, summing to 1.9 min."]}}